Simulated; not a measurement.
{"title": "Ligand's swap with surface hydrogen, on Si(100)-(2×1), with one H on each dimer atom: SiH₃(NiPr₂) swaps NiPr₂ for the hydrogen of Si–H", "sort": "ligand's swap with surface hydrogen", "process": "Steps of this sort occur in area-selective deposition. These molecules and this surface are one of many combinations that were calculated for comparison, and need not be a working process.", "equation": "Si–H* + SiH₃(NiPr₂) → Si–NiPr₂* + SiH₄", "notation": "A star marks what is bound to the surface. NiPr₂ is diisopropylamido.", "surface": "Si(100)-(2×1), with one H on each dimer atom", "molecules": ["SiH₃(NiPr₂), (diisopropylamino)silane (DIPAS)"], "series": [{"series": "on several surfaces: SiH₃(NiPr₂) swaps NiPr₂ for the hydrogen of X–H", "what_changes": "the surface", "here": "Si(100)-(2×1), with one H on each dimer atom"}, {"series": "on Si(100)-(2×1), with one H on each dimer atom: SiH₃L swaps L for the hydrogen of Si–H", "what_changes": "the ligand L", "here": "NiPr₂"}], "method": {"slab": "The slab was cut from the bulk crystal, with 7 atomic layers and an H-capped back. The lowest 2 layers and their H are held. The cell has r²SCAN+rVV10's own lattice constants. This is the flat monohydride, whereas a wafer that was last cleaned in HF is rougher and richer in H. For this record DFT relaxed all but the 32 held atoms of the slab's 80 (Si₅₆H₂₄), in a periodic cell of 10.87 by 10.87 Å at 90° (1.18 nm²) that is 27.5 Å high. Any DFT that went into making the slab beforehand, as for its lattice constants, was done in our DFT code, another plane-wave PAW code.", "dft": "Plane-wave PAW DFT in VASP 6.6.1, with a cutoff of 500 eV, a 2×2 mesh of k-points shifted from Γ by 0.5 and 0.5 of a step, Gaussian smearing of 0.01 eV and a dipole correction. Each gas is one molecule in a box, at the same cutoff. The PAW datasets are VASP's C_GW_new, H_GW, N_GW_new and Si, whose projectors are applied in real space on slabs. Structures were converged on r²SCAN+rVV10's own forces, to 0.03 eV/Å unless a doubt says otherwise, by our optimiser, in which a learned potential only chooses the next point. Each energy is then a single point from a fresh start, with its total moment held at a whole number. Where a closed shell on a slab had orbitals that polarise easily, or a narrow gap, a start with opposed moments was tried too, and a triplet if that won, if the gap was narrow or, in r²SCAN+rVV10, if one atom had filled and empty levels close together. A molecule with a small gap was tried at other total moments. Other methods began from r²SCAN+rVV10's moments, and on a slab kept an open shell's total. The lowest state is given, and that search can miss a lower one. The values in HSE06-D3(BJ), rev-vdW-DF2 and RPBE are such single points on r²SCAN+rVV10's structures, and not those methods' own minima or saddles. RPBE has no dispersion term, so can put a state that dispersion binds, as it does a large adsorbed molecule, far too high. Short launches in RPBE start each run, seed its spins, and print the charges of r²SCAN+rVV10's orbitals, which they then hold still. Their energies and forces, of which VASP can warn, aren't used.", "search": "Paths were searched with the potential PET-MAD (PET-MAD-S 1.6, learned from r²SCAN without spin), with D3(BJ) added. From 1 choice of reacting atoms it relaxed 222 poses with the bonds half made, tried to climb from 33 of them to saddles, and drove the bonds from 20 other starts, and found 25 paths, repeats included. A second learned potential made 140 further searches for saddles and relaxed 200 poses of the adsorbed gas. 8 of the lowest paths were then tried in DFT. The record gives one that runs downhill from the gas if there is one, and otherwise the lowest, preferring those without side reactions. Each saddle has a negative curvature in DFT, and was followed down on both sides. A lower path, or another reaction altogether, may exist. Any barrier between the gas and the path's start wasn't searched for in DFT.", "clusters": "A value “on a cluster” is the slab's in HSE06-D3(BJ), plus the named method's less HSE06-D3(BJ)'s on C6H27NSi5, which is cut from each structure around the reacting atoms, with H on its 8 cut bonds. A gas is its own cluster. Those runs are PySCF's, all-electron and scalar-relativistic (X2C), with density fitting and no counterpoise correction. The functionals are in x2c-TZVPPall with added diffuse functions, and the VV10 and rVV10 terms are evaluated on densities that were converged without them. Whatever the cluster leaves out, such as most of a molecule's binding by dispersion, stays the hybrid's. As a test of the cut, the change from r²SCAN+rVV10 to HSE06-D3(BJ) in the barrier differs by 0.07 eV between cluster and slab, or 4% of that value. In six other cases, ωB97M-V's values on a cluster lay a mean 0.07 eV (6%) from its values on the whole slab in our DFT code, mostly binding more, and 0.19 eV (25%) for one adsorption.", "zero_point_terms": "They are harmonic, from the vibrations of 15 atoms at and around the reacting bonds, with all the others held. Each is for r²SCAN+rVV10's own states, and needn't suit a method whose value is between others. None is given for a value whose free molecule isn't wholly among those atoms. DFT's are from central differences of 0.03 Å, which soften the turning of an X–H, so that a free H₂'s or HF's reads up to about 200i cm⁻¹. "}, "known_errors": ["This sort of step hasn't been checked against measurements. Where 17 of our saddles' energies from the gas were set against experiments, mostly for small molecules on silicon and metals, r²SCAN+rVV10 was off by 0.38 eV on average (70% of their mean size), and too low in 16. On the same structures the error was 0.30 eV (55%) in rev-vdW-DF2, 0.28 eV (51%) in RPBE. These checks, and any counts of repeated searches, are from calculations in our DFT code, another code. On our DFT code's structures for 81 cases, VASP's barriers and energies differed from that code's by a mean 0.016 eV in r²SCAN+rVV10 (1.4% of their mean size), by 0.009 eV or less in HSE06-D3(BJ) and RPBE (under 1%), and by 0.031 eV in rev-vdW-DF2 (3%). In the 38 quickest of 64 cases that were repeated whole, r²SCAN+rVV10's values differed by a median 0.013 eV (1%). But three of those searches ended with another path or site, and had values up to fourfold, or 1.5 eV, apart.", "In 97 random steps of this kind, searched with one potential, a second search with twice the tries found a path more than 0.1 eV lower, or one with no barrier, in 16, where barriers averaged 0.9 eV. Three slower ones hadn't ended, and neither search can find a mechanism that wasn't among its routes.", "In our DFT code, a finer k-mesh moved barriers and reaction energies by under 0.01 eV on average (under 1%), and by 0.17 eV at most.", "Energies are electronic ones, extrapolated to no smearing, with no zero-point, thermal or entropy terms and no spin–orbit coupling. They hold for this slab and coverage, and the slab's size wasn't varied for this case."], "doubts": ["Some of these results are doubtful; see the notes after them."], "reacting_bonds": {"site_and_mechanism": "at a SiH bonded to three Si", "bonds_to_form": ["Si55–N88", "Si81–H79"], "bonds_to_break": ["Si55–H79"], "bonds_free_to_break_or_stay": ["Si81–N88"]}, "outcome": "One saddle was found on the path.", "values": [{"quantity": "barrier", "definition": "The energy of the saddle less that of the adsorbed complex. The path itself starts 0.08 eV above the latter, and no barrier between those two was calculated.", "eV": {"r²SCAN+rVV10": 1.68, "HSE06-D3(BJ)": 1.63, "rev-vdW-DF2": 1.58, "RPBE": 2.65, "ωB97M-V on a cluster": 1.74}, "agreement": "The slab's 3 methods with dispersion span 0.10 eV, or 6% of r²SCAN+rVV10's value.", "zero_point_term_to_add_eV": {"r²SCAN+rVV10": -0.03}}, {"quantity": "saddle's energy from the gas", "definition": "The energy of the saddle less that of the reactants apart. It's negative where the saddle lies below the gas's level.", "eV": {"r²SCAN+rVV10": 1.22, "HSE06-D3(BJ)": 1.05, "rev-vdW-DF2": 1.09, "RPBE": 2.99, "ωB97M-V on a cluster": 1.19}, "agreement": "The slab's 3 methods with dispersion agree on the sign, and span 0.17 eV, or 14% of r²SCAN+rVV10's value. RPBE, without dispersion, has the same sign as r²SCAN+rVV10."}, {"quantity": "reverse barrier", "definition": "The energy of the saddle less that of the path's end.", "eV": {"r²SCAN+rVV10": 1.04, "HSE06-D3(BJ)": 1.02, "rev-vdW-DF2": 0.99, "RPBE": 1.36, "ωB97M-V on a cluster": 1.13}, "agreement": "The slab's 3 methods with dispersion span 0.05 eV, or 5% of r²SCAN+rVV10's value.", "zero_point_term_to_add_eV": {"r²SCAN+rVV10": 0.01}}, {"quantity": "largest rise", "definition": "Each method's own largest rise from one state to a later one, between the reactants and the products, among the states that it calculated. In r²SCAN+rVV10 it's from the adsorbed complex to the saddle.", "eV": {"r²SCAN+rVV10": 1.68, "HSE06-D3(BJ)": 1.63, "rev-vdW-DF2": 1.58, "RPBE": 2.99, "ωB97M-V on a cluster": 1.74}, "agreement": "The slab's 3 methods with dispersion span 0.10 eV, or 6% of r²SCAN+rVV10's value.", "zero_point_term_to_add_eV": {"r²SCAN+rVV10": -0.03}}, {"quantity": "adsorption energy", "definition": "The energy of the adsorbed complex less that of the reactants apart. It's negative where the gas binds, before it reacts. Only places near the reacting sites were searched.", "eV": {"r²SCAN+rVV10": -0.46, "HSE06-D3(BJ)": -0.58, "rev-vdW-DF2": -0.49, "RPBE": 0.34, "ωB97M-V on a cluster": -0.55}, "agreement": "The slab's 3 methods with dispersion agree on the sign, and span 0.12 eV, or 26% of r²SCAN+rVV10's value. RPBE, without dispersion, has the opposite sign to r²SCAN+rVV10."}, {"quantity": "reaction energy", "definition": "The energy of the products apart less that of the reactants apart. It's negative where the step releases energy. The surface after was relaxed from this path's end, and may not be in its lowest form.", "eV": {"r²SCAN+rVV10": 0.4, "HSE06-D3(BJ)": 0.31, "rev-vdW-DF2": 0.32, "RPBE": 1.39, "ωB97M-V on a cluster": 0.32}, "agreement": "The slab's 3 methods with dispersion agree on the sign, and span 0.09 eV, or 23% of r²SCAN+rVV10's value. RPBE, without dispersion, has the same sign as r²SCAN+rVV10."}, {"quantity": "reaction energy to the lowest product found", "definition": "The same equation's energy, to the lowest product of a separate search over sites and conformers, which a learned potential proposed and DFT relaxed. No path to that product was calculated. This case's series take this value. Its route or site, before it relaxed: at a SiH bonded to three Si. In it Si55 is bonded to N88, Si42, Si47 and Si54; N88 is bonded to C86, C89 and Si55.", "eV": {"r²SCAN+rVV10": -0.29, "HSE06-D3(BJ)": -0.39, "rev-vdW-DF2": -0.35, "RPBE": 0.58}, "agreement": "The slab's 3 methods with dispersion agree on the sign, and span 0.10 eV, or 34% of r²SCAN+rVV10's value. RPBE, without dispersion, has the opposite sign to r²SCAN+rVV10."}, {"quantity": "reaction energy before anything leaves", "definition": "The energy of the path's end less that of the reactants apart.", "eV": {"r²SCAN+rVV10": 0.19, "HSE06-D3(BJ)": 0.03, "rev-vdW-DF2": 0.1, "RPBE": 1.63, "ωB97M-V on a cluster": 0.05}, "agreement": "The slab's 3 methods with dispersion agree on the sign, and span 0.16 eV, or 84% of r²SCAN+rVV10's value. RPBE, without dispersion, has the same sign as r²SCAN+rVV10."}, {"quantity": "desorption energy of what leaves", "definition": "The energy of the products apart less that of the path's end. It includes the surface's relaxation afterwards, and no barrier to it was searched for.", "eV": {"r²SCAN+rVV10": 0.21, "HSE06-D3(BJ)": 0.28, "rev-vdW-DF2": 0.22, "RPBE": -0.23, "ωB97M-V on a cluster": 0.26}, "agreement": "The slab's 3 methods with dispersion agree on the sign, and span 0.07 eV, or 33% of r²SCAN+rVV10's value. RPBE, without dispersion, has the opposite sign to r²SCAN+rVV10.", "zero_point_term_to_add_eV": {"r²SCAN+rVV10": -0.04}}], "rate_constants": {"about": "log₁₀ of rates in s⁻¹ over one saddle at one site, by harmonic transition-state theory. Each takes its method's energies, and r²SCAN+rVV10's quantum vibrations of the atoms that the zero-point terms cover, with those under 50 cm⁻¹ raised to that. The spread is that of the methods with dispersion. It isn't the whole error, since tunnelling, other paths, anharmonic motion and the other atoms' entropy are left out. None is given where a barrier is too low for the theory, or from a molecule that the method binds by under 3kT. They haven't been checked against measurements, and aren't rates of growth or etching.", "tables": [{"of": "From the adsorbed complex over the saddle. The molecule can desorb instead, so this doesn't rank gases by how readily they react.", "rates": [{"celsius": 100, "log10_per_second": {"r²SCAN+rVV10": -10.0, "HSE06-D3(BJ)": -9.3, "rev-vdW-DF2": -8.7, "RPBE": null, "ωB97M-V on a cluster": -10.7}, "spread_in_decades": 2.0}, {"celsius": 200, "log10_per_second": {"r²SCAN+rVV10": -5.3, "HSE06-D3(BJ)": -4.8, "rev-vdW-DF2": -4.2, "RPBE": null, "ωB97M-V on a cluster": -5.9}, "spread_in_decades": 1.7}, {"celsius": 300, "log10_per_second": {"r²SCAN+rVV10": -2.2, "HSE06-D3(BJ)": -1.8, "rev-vdW-DF2": -1.4, "RPBE": null, "ωB97M-V on a cluster": -2.7}, "spread_in_decades": 1.3}, {"celsius": 400, "log10_per_second": {"r²SCAN+rVV10": -0.1, "HSE06-D3(BJ)": 0.3, "rev-vdW-DF2": 0.7, "RPBE": null, "ωB97M-V on a cluster": -0.5}, "spread_in_decades": 1.2}]}, {"of": "Backwards from the path's end over the saddle. The molecule can desorb instead, so this doesn't rank gases by how readily they react.", "rates": [{"celsius": 100, "log10_per_second": {"r²SCAN+rVV10": -3.1, "HSE06-D3(BJ)": -3.0, "rev-vdW-DF2": -2.5, "RPBE": null, "ωB97M-V on a cluster": -4.4}, "spread_in_decades": 1.9}, {"celsius": 200, "log10_per_second": {"r²SCAN+rVV10": -0.3, "HSE06-D3(BJ)": -0.1, "rev-vdW-DF2": 0.3, "RPBE": null, "ωB97M-V on a cluster": -1.3}, "spread_in_decades": 1.6}, {"celsius": 300, "log10_per_second": {"r²SCAN+rVV10": 1.6, "HSE06-D3(BJ)": 1.7, "rev-vdW-DF2": 2.0, "RPBE": null, "ωB97M-V on a cluster": 0.7}, "spread_in_decades": 1.3}, {"celsius": 400, "log10_per_second": {"r²SCAN+rVV10": 2.9, "HSE06-D3(BJ)": 3.0, "rev-vdW-DF2": 3.3, "RPBE": null, "ωB97M-V on a cluster": 2.2}, "spread_in_decades": 1.1}]}]}, "notes": ["Where two minima follow each other on the path, the saddle between them wasn't located. They can differ in conformation or in bonding.", "HSE06-D3(BJ)'s exact exchange is on VASP's coarser grid (PRECFOCK = Fast). "], "states": {"about": "All of these are r²SCAN+rVV10's, unless a key names another method. An atom's number is its place in the cell, and a bonded neighbour is any atom within about 1.3 times the sum of the covalent radii, which at a saddle can be a mere contact. Energies count from the surface before the step, with any arriving gas far away. An imaginary wavenumber is from DFT's curvature along a direction that the optimiser's model gave, so its size is roughly a lower limit. Stiff vibrations are the harmonic ones above 1300 cm⁻¹, of the atoms around the reacting bonds alone. A slab's gap and edges are those of the whole thin slab at its k-points, surface states and underside included, so they aren't the material's own. Those points omit Γ, so they can overstate even the slab's gap, and serve only to compare states. Where a molecule has no bound empty level, its LUMO is a state of its box. The dipole is the whole cell's, and is positive where its positive end is on top. Bader's charges are left out where their basins were doubtful, and on a slab with covalent bonds between like atoms, where their signs can mislead. Hirshfeld's are on another scale, and are usually several times smaller. ", "in_order": [{"state": "the surface before the step", "is": "a minimum", "lengths_Å": {"Si55–H79": 1.49}, "stiff_vibrations_per_cm": [2153, 2159], "bonded_neighbours_Å": {"Si55": "H79 1.49, Si47 2.35, Si42 2.36, Si54 2.41", "H79": "Si55 1.49"}, "hirshfeld_charges_e": {"Si55": 0.07, "H79": -0.07}, "gap_eV": {"r²SCAN+rVV10": 1.69, "HSE06-D3(BJ)": 2.12}, "band_edges_from_the_vacuum_eV": {"r²SCAN+rVV10": {"highest_filled": -5.25, "lowest_empty": -3.56}, "HSE06-D3(BJ)": {"highest_filled": -5.5, "lowest_empty": -3.38}}, "dipole_e_Å": 0.04}, {"state": "the arriving gas", "is": "a molecule of SiC₆H₁₇N", "lengths_Å": {"Si81–N88": 1.72}, "stiff_vibrations_per_cm": [1367, 1401, 2144, 2209, 2221, 2992, 3025], "bonded_neighbours_Å": {"Si81": "H83 1.48, H84 1.48, H82 1.49, N88 1.72", "N88": "C86 1.47, C89 1.47, Si81 1.72"}, "hirshfeld_charges_e": {"Si81": 0.33, "N88": -0.18}, "homo_lumo_gap_eV": {"r²SCAN+rVV10": 4.94, "HSE06-D3(BJ)": 5.33}}, {"state": "the adsorbed complex", "is": "a minimum off the path, the lowest that was found with the gas whole, which may lie at another site", "energy_eV": -0.46, "lengths_Å": {"Si81–N88": 1.72, "Si81–H79": 2.83, "N88–H79": 2.63}, "bonded_neighbours_Å": {"H79": "Si55 1.49", "Si81": "H83 1.48, H84 1.49, H82 1.49, N88 1.72", "N88": "C89 1.47, C86 1.47, Si81 1.72"}, "hirshfeld_charges_e": {"H79": -0.06, "Si81": 0.32, "N88": -0.18}, "gap_eV": {"r²SCAN+rVV10": 1.69, "HSE06-D3(BJ)": 2.12}, "dipole_e_Å": 0.13}, {"state": "the path's start", "is": "a minimum", "energy_eV": -0.38, "lengths_Å": {"Si55–N88": 4.18, "Si81–H79": 3.0, "Si55–H79": 1.49, "Si81–N88": 1.72}}, {"state": "intermediate 1", "is": "a minimum", "energy_eV": 1.16, "lengths_Å": {"Si55–N88": 2.04, "Si81–H79": 1.88, "Si55–H79": 1.64, "Si81–N88": 1.87}}, {"state": "the saddle", "is": "a saddle", "energy_eV": 1.22, "lengths_Å": {"Si55–N88": 1.92, "Si81–H79": 1.63, "Si55–H79": 1.96, "Si81–N88": 2.02}, "angles_deg": {"H79–Si55–N88": 72, "Si81–N88–Si55": 98, "Si55–H79–Si81": 112, "N88–Si81–H79": 76}, "bonded_neighbours_Å": {"Si55": "N88 1.92, Si54 2.41, Si42 2.43, Si47 2.47", "H79": "Si81 1.63", "Si81": "H83 1.48, H84 1.51, H82 1.51, H79 1.63, N88 2.02", "N88": "C86 1.52, C89 1.54, Si55 1.92, Si81 2.02"}, "hirshfeld_charges_e": {"Si55": 0.15, "H79": -0.11, "Si81": 0.24, "N88": -0.1}, "gap_eV": {"r²SCAN+rVV10": 1.69, "HSE06-D3(BJ)": 2.11}, "dipole_e_Å": 0.27}, {"state": "the path's end", "is": "a minimum", "energy_eV": 0.19, "lengths_Å": {"Si55–N88": 1.77, "Si81–H79": 1.48, "Si55–H79": 3.46, "Si81–N88": 3.8}, "bonded_neighbours_Å": {"Si55": "N88 1.77, Si47 2.41, Si42 2.43, Si54 2.44", "H79": "Si81 1.48", "Si81": "H79 1.48, H84 1.48, H82 1.48, H83 1.48", "N88": "C86 1.48, C89 1.50, Si55 1.77"}, "hirshfeld_charges_e": {"Si55": 0.17, "H79": -0.07, "Si81": 0.28, "N88": -0.17}, "gap_eV": {"r²SCAN+rVV10": 1.61, "HSE06-D3(BJ)": 2.06}, "dipole_e_Å": 0.33}, {"state": "the surface after the step", "is": "a minimum", "lengths_Å": {"Si55–N88": 1.77}, "stiff_vibrations_per_cm": [1302, 1305, 1338, 1377, 2186, 2984, 3043], "bonded_neighbours_Å": {"Si55": "N88 1.77, Si47 2.41, Si42 2.43, Si54 2.44", "N88": "C86 1.49, C89 1.50, Si55 1.77"}, "hirshfeld_charges_e": {"Si55": 0.17, "N88": -0.17}, "gap_eV": {"r²SCAN+rVV10": 1.61, "HSE06-D3(BJ)": 2.06}, "band_edges_from_the_vacuum_eV": {"r²SCAN+rVV10": {"highest_filled": -4.68, "lowest_empty": -3.06}, "HSE06-D3(BJ)": {"highest_filled": -4.98, "lowest_empty": -2.92}}, "dipole_e_Å": 0.38}, {"state": "the leaving gas", "is": "a molecule of SiH₄", "lengths_Å": {"Si81–H79": 1.48}, "stiff_vibrations_per_cm": [2233, 2243, 2243, 2244], "bonded_neighbours_Å": {"H79": "Si81 1.48", "Si81": "H82 1.48, H79 1.48, H83 1.48, H84 1.48"}, "hirshfeld_charges_e": {"H79": -0.07, "Si81": 0.29}, "homo_lumo_gap_eV": {"r²SCAN+rVV10": 8.74, "HSE06-D3(BJ)": 9.0}}]}, "structures": {"about": "Positions in Å of the reacting groups and the atoms that hold them, with the vacuum along +z. The slab is periodic in its plane, so two bonded atoms may be printed a cell apart. The minima and saddles are r²SCAN+rVV10's.", "the path's start": "Si42 6.87 9.43 13.72; Si47 9.59 12.15 13.73; Si54 10.36 8.66 14.94; Si55 8.66 10.35 14.94; H79 8.29 10.73 16.33; Si81 7.78 9.81 19.15; H82 7.18 9.50 20.48; H83 8.87 8.84 18.93; H84 6.72 9.55 18.14; C85 6.12 12.29 18.96; C86 7.61 12.61 18.97; C87 7.95 13.51 17.78; N88 8.44 11.39 18.98; C89 9.84 11.65 19.37; C90 10.12 11.26 20.82; C91 10.84 10.99 18.42; H92 5.83 11.78 18.04; H93 5.82 11.67 19.81; H94 5.55 13.22 19.01; H95 7.82 13.17 19.90; H96 7.69 13.01 16.85; H97 9.02 13.74 17.75; H98 7.40 14.45 17.84; H99 9.98 12.73 19.28; H100 10.04 10.17 20.95; H101 9.40 11.74 21.49; H102 11.13 11.55 21.12; H103 10.62 11.28 17.38; H104 11.86 11.31 18.65; H105 10.80 9.90 18.48", "the saddle": "Si42 6.92 9.45 13.80; Si47 9.57 12.07 13.89; Si54 10.46 8.52 14.90; Si55 8.74 10.17 15.24; H79 7.95 8.70 16.27; Si81 8.15 8.92 17.88; H82 8.11 9.63 19.21; H83 9.35 8.06 17.96; H84 6.91 8.08 18.09; C85 6.12 11.07 16.95; C86 7.47 11.64 17.36; C87 7.68 13.02 16.76; N88 8.63 10.71 17.08; C89 9.90 11.34 17.68; C90 9.70 12.08 19.01; C91 11.03 10.34 17.89; H92 6.01 11.02 15.86; H93 5.93 10.08 17.37; H94 5.33 11.73 17.32; H95 7.44 11.72 18.45; H96 7.45 13.01 15.69; H97 8.69 13.40 16.89; H98 6.99 13.74 17.23; H99 10.23 12.07 16.94; H100 9.33 11.41 19.79; H101 9.04 12.95 18.95; H102 10.68 12.44 19.32; H103 11.28 9.78 16.99; H104 11.92 10.91 18.16; H105 10.81 9.64 18.69", "the path's end": "Si42 6.95 9.46 13.85; Si47 9.58 12.10 13.79; Si54 10.40 8.55 14.92; Si55 8.76 10.33 15.21; H79 8.18 7.81 17.51; Si81 7.35 7.63 18.72; H82 6.43 8.78 18.88; H83 8.24 7.57 19.91; H84 6.57 6.38 18.63; C85 6.05 11.16 16.57; C86 7.32 11.57 17.29; C87 7.58 13.07 17.17; N88 8.51 10.77 16.90; C89 9.65 11.10 17.82; C90 9.23 11.10 19.30; C91 10.84 10.17 17.70; H92 6.05 11.47 15.52; H93 5.90 10.08 16.63; H94 5.20 11.65 17.04; H95 7.14 11.34 18.34; H96 7.71 13.36 16.12; H97 8.47 13.39 17.72; H98 6.74 13.64 17.57; H99 10.01 12.11 17.58; H100 8.74 10.15 19.56; H101 8.57 11.92 19.57; H102 10.13 11.18 19.91; H103 11.27 10.17 16.70; H104 11.62 10.51 18.38; H105 10.57 9.14 17.97"}, "notes_on_the_results": {"doubts": ["Intermediate 1 lies 1.55 eV above the path's start. No path up to it was converged, so a higher saddle may lie there."]}, "run_times": ["search for the step's paths with the learned potential PET-MAD and D3(BJ) (105 atoms): 6,357 s on 16 vCPUs (AMD EPYC).", "first guesses at the step's saddles with the learned potential PET-MAD and D3(BJ) (105 atoms): 378 s on 16 vCPUs (AMD EPYC).", "searches for saddles and their ends with a learned potential, and not DFT, 3 runs (105 atoms): 17 to 287 s each on one shared H100.", "relaxations with a learned potential, and not DFT, 2 runs (100 to 105 atoms): 18 to 21 s each on one shared H100.", "checks of the proposed structures with the learned potential PET-MAD and D3(BJ), 2 runs (105 atoms): 34 to 163 s each on 8 vCPUs (Intel Xeon).", "search for the lowest product with the learned potential PET-MAD and D3(BJ) (105 atoms): 379 s on 16 vCPUs (Intel Xeon).", "single points of a molecule or a capped cluster in HSE06-D3(BJ), ωB97M-V, r²SCAN+rVV10, in a triple-zeta basis, in PySCF, 3 runs (5 to 25 atoms): 13 to 193 s each on 8 vCPUs (AMD EPYC).", "single points of a molecule or a capped cluster in HSE06-D3(BJ), ωB97M-V, r²SCAN+rVV10, in a triple-zeta basis, in PySCF, 4 runs (34 to 39 atoms): 232 to 393 s each on 16 vCPUs (AMD EPYC, Intel Xeon)."]}